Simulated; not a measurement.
{"formula": "HfB2", "space_group": "P6/mmm", "property": "relaxed structure and ground state", "method": {"name": "r²SCAN", "program": "VASP 6.6.1", "in_general": "The crystal is relaxed with density functional theory in VASP, a plane-wave PAW code, using r²SCAN, a meta-GGA functional, with spin. DFT starts from a learned potential's guess (PET-MAD or PET-OMat) where that lies near the starting structure, and from the starting structure too where the guess goes far. A few collinear magnetic orders are tried wherever a moment survives, and the relaxation keeps the starting symmetry unless such an order lowers it. All this is at 0 K, for perfectly ordered crystals, without zero-point energy, spin–orbit coupling, a Hubbard U or long-range dispersion forces. VASP gives the energies, forces and stresses, and our own optimiser moves the atoms and the cell, with the stress corrected for the finite cutoff.", "caveats": ["In tests, the formation energies of hafnium's oxides and nitrides differed by up to 0.07 eV per atom between programs that used the same functional."]}, "values": {"volume_Å3_per_atom": 9.89, "density_g_per_cm3": 11.2, "formation_energy_eV_per_atom": -1.086, "cohesive_energy_eV_per_atom": 7.34, "band_gap_eV": 0.0, "magnetic_order": "none"}, "structure": {"cell": {"a": 3.136, "c": 3.482}, "sites": [["Hf", "1a", 0, 0, 0], ["B", "2d", "1/3", "2/3", 0.5]], "relaxed_in": "r²SCAN", "starting_structure": "a measured one from the Crystallography Open Database", "before_relaxation": {"space_group": "P6/mmm", "cell": {"a": 3.14, "c": 3.48}, "sites": [["Hf", "1a", 0, 0, 0], ["B", "2d", "1/3", "2/3", 0.5]]}}, "measured": ["Measured at an unlisted temperature: a = 3.140 Å and c = 3.480 Å (Holleck, Journal of Nuclear Materials, 1967; COD 1510711). The relaxed volume is 0.2% smaller."], "notes_on_the_results": {"notes": ["Relaxed HfB₂: space group P6/mmm, 3 atoms in the primitive cell, 9.89 Å³ per atom, 11.20 g/cm³", "Neighbours: Hf has 12 B at 2.51 Å and 8 Hf (6 at 3.14 and 2 at 3.48 Å). B has 3 B at 1.81 Å and 6 Hf at 2.51 Å.", "Formation energy: −1.086 eV per atom, from hcp Hf (space group P6_3/mmc) and α-rhombohedral B (space group R-3m).", "Cohesive energy: 7.34 eV per atom, from free atoms. The elements' own are Hf 6.43, B 6.16. These all leave out spin–orbit coupling, which usually lowers a free atom's energy more than a bound one's, and so would probably lower the crystal's cohesive energy.", "Magnetism: no moments. No lower state came from starting with parallel spins.", "Band gap (r²SCAN): none, so it is a metal. Its electrons could fill whole bands, but these overlap the next by at least 1.47 eV. The density of states at the Fermi level, averaged over about 0.1 eV, is 0.09 per eV per atom."]}, "run_times": {"this_calculation": ["VASP, r²SCAN single point, 3 runs (3 atoms, light settings): from 16 s (900 k-points) to 28 s (900 k-points, spin-polarised) on 4 vCPUs (AMD EPYC), summing to 67 s.", "The learned potential PET-OMat, finite-difference Hessian to precondition DFT's relaxation, 2 runs (3 atoms): 8 to 10 s each on 4 vCPUs (AMD EPYC).", "VASP, r²SCAN relaxation, 2 runs (3 atoms, 2 steps): 38 s (900 k-points) and 80 s (4,335 k-points) on 4 vCPUs (AMD EPYC).", "VASP, r²SCAN single point with band energies (3 atoms, 1,617 k-points, bands at 288 k-points): 40 s on 4 vCPUs (AMD EPYC).", "Together these used 16 vCPU-minutes."]}}